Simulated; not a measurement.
{"series": "β-Hydride elimination from X in Ti(MeCp)X3, in the gas", "what_changes": "the ligand X", "about": "These values are gathered from the members' own records, and the series may have further members that aren't given here. A pair of members is compared in the methods that have both. The methods disagree on it if two put it in opposite orders, each by more than any stated margin, and it's otherwise too close to tell if one is within that margin. Signs are counted likewise. A percentage is null where the mean size is within the margin. Agreement between methods doesn't show that they're right.", "quantities": [{"quantity": "the reaction's enthalpy at 298 K, in kJ/mol", "methods_and_checks": ["Single points, in Gaussian bases, on PBE0-D3(BJ) structures, with shared vibrational and spin–orbit terms. CCSD(T) is in a triple-zeta basis, with MP2's correction to quadruple zeta. A member may never have been made. The check that follows covers only the members that are marked as within it. On 16 measured enthalpies of reductive elimination (of H2, CH4, SiH4 or a halogen, mostly from groups 13 and 14), ωB97M-V is off by a mean of 11 kJ/mol (3.7%), and passes the marks that were set beforehand."], "members": [{"member": "Ti(MeCp)Et3 (X = Et)", "ωB97M-V": 119.7, "PBE0-D3(BJ)": 130.5, "r²SCAN-D4": 122.2, "ωB97M(2)": 115.9, "CCSD(T)": 115.1}, {"member": "Ti(MeCp)(NMe2)3 (X = NMe2, dimethylamido)", "ωB97M-V": 161.2, "PBE0-D3(BJ)": 177.8, "r²SCAN-D4": 178.2, "ωB97M(2)": 173.2, "CCSD(T)": 171.1}, {"member": "Ti(MeCp)(OiPr)3 (X = OiPr, isopropoxo)", "ωB97M-V": 176.4, "PBE0-D3(BJ)": 183.4, "r²SCAN-D4": 190.0, "ωB97M(2)": 184.7}], "agreement": {"margin": 4.0, "all methods": {"on_each_member's_sign": {"agree": 3, "disagree": 0}, "on_each_pair's_order": {"agree": 3, "disagree": 0}}, "PBE0-D3(BJ) against ωB97M-V": {"on_each_member's_sign": {"agree": 3, "disagree": 0}, "on_each_pair's_order": {"agree": 3, "disagree": 0}, "mean_difference": 11.5, "mean_absolute_difference_as_percent_of_the_mean_size": 7.5, "mean_absolute_difference_in_changes_between_members_as_percent_of_their_mean_size": 16.9}, "r²SCAN-D4 against ωB97M-V": {"on_each_member's_sign": {"agree": 3, "disagree": 0}, "on_each_pair's_order": {"agree": 3, "disagree": 0}, "mean_difference": 11.0, "mean_absolute_difference_as_percent_of_the_mean_size": 7.2, "mean_absolute_difference_in_changes_between_members_as_percent_of_their_mean_size": 25.6}, "ωB97M(2) against ωB97M-V": {"on_each_member's_sign": {"agree": 3, "disagree": 0}, "on_each_pair's_order": {"agree": 3, "disagree": 0}, "mean_difference": 5.5, "mean_absolute_difference_as_percent_of_the_mean_size": 5.3, "mean_absolute_difference_in_changes_between_members_as_percent_of_their_mean_size": 27.9}, "CCSD(T) against ωB97M-V": {"on_each_member's_sign": {"agree": 2, "disagree": 0}, "on_each_pair's_order": {"agree": 1, "disagree": 0}, "mean_difference": 2.65, "mean_absolute_difference_as_percent_of_the_mean_size": 5.2, "mean_absolute_difference_in_changes_between_members_as_percent_of_their_mean_size": 34.9}}}, {"quantity": "the saddle point's enthalpy over the separate reactants at 298 K, in kJ/mol", "methods_and_checks": ["Single points, in Gaussian bases, on PBE0-D3(BJ) structures, with shared vibrational and spin–orbit terms. CCSD(T) is in a triple-zeta basis, with MP2's correction to quadruple zeta. A member may never have been made. The check that follows covers only the members that are marked as within it. A check on 9 measured activation energies (of β-hydride elimination from alkyls of B, Al and Ga, and of the decay of SiH4, Si2H6 and GeH4) missed its marks, as only 5 gave a saddle in PBE0. With ωB97M-V added for such saddles, 9 of the same cases give one, and ωB97M-V is off by a mean of 10 kJ/mol (6.3%), and most on Si2H6, whose saddle lies under its products. Its changes between like molecules are 83% off, and too few are clear for a verdict."], "members": [{"member": "Ti(MeCp)Et3 (X = Et)", "ωB97M-V": 127.7, "PBE0-D3(BJ)": 141.5, "r²SCAN-D4": 136.6, "ωB97M(2)": 128.1, "CCSD(T)": 125.8}, {"member": "Ti(MeCp)(NMe2)3 (X = NMe2, dimethylamido)", "ωB97M-V": 208.6, "PBE0-D3(BJ)": 211.0, "r²SCAN-D4": 205.5, "ωB97M(2)": 212.3, "CCSD(T)": 210.6}, {"member": "Ti(MeCp)(OiPr)3 (X = OiPr, isopropoxo)", "ωB97M-V": 201.3, "PBE0-D3(BJ)": 206.2, "r²SCAN-D4": 203.3, "ωB97M(2)": 207.3}], "agreement": {"margin": 4.0, "all methods": {"on_each_member's_sign": {"agree": 3, "disagree": 0}, "on_each_pair's_order": {"agree": 2, "disagree": 0, "too_close_to_tell": 1}}, "PBE0-D3(BJ) against ωB97M-V": {"on_each_member's_sign": {"agree": 3, "disagree": 0}, "on_each_pair's_order": {"agree": 3, "disagree": 0}, "mean_difference": 7.03, "mean_absolute_difference_as_percent_of_the_mean_size": 3.9, "mean_absolute_difference_in_changes_between_members_as_percent_of_their_mean_size": 14.1}, "r²SCAN-D4 against ωB97M-V": {"on_each_member's_sign": {"agree": 3, "disagree": 0}, "on_each_pair's_order": {"agree": 2, "disagree": 0, "too_close_to_tell": 1}, "mean_difference": 2.6, "mean_absolute_difference_as_percent_of_the_mean_size": 2.6, "mean_absolute_difference_in_changes_between_members_as_percent_of_their_mean_size": 14.8}, "ωB97M(2) against ωB97M-V": {"on_each_member's_sign": {"agree": 3, "disagree": 0}, "on_each_pair's_order": {"agree": 3, "disagree": 0}, "mean_difference": 3.37, "mean_absolute_difference_as_percent_of_the_mean_size": 1.9, "mean_absolute_difference_in_changes_between_members_as_percent_of_their_mean_size": 6.9}, "CCSD(T) against ωB97M-V": {"on_each_member's_sign": {"agree": 2, "disagree": 0}, "on_each_pair's_order": {"agree": 1, "disagree": 0}, "mean_difference": 0.05, "mean_absolute_difference_as_percent_of_the_mean_size": 1.2, "mean_absolute_difference_in_changes_between_members_as_percent_of_their_mean_size": 4.8}}}]}